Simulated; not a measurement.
{"formula": "C9H12N2O2S", "space_group": "P2_1", "property": "band gap", "method": {"name": "HSE06, without phonons or spin–orbit coupling, but for the values that name the coupling", "program": "dft", "known_error": "In our tests on crystals of molecules or rare-gas atoms, HSE06's gap was 2 to 4.6 eV narrower than our G₀W₀'s and 3.8 narrower than one measured band gap, though 0.3 above one edge of absorption."}, "notes": ["Coordinates of k are in the reciprocal axes of the conventional cell."], "values": {"band_gap_eV": 5.19, "gap_type": "indirect", "valence_top_at": "zone-boundary point k = (0.5, 0, 0)", "conduction_bottom_at": "Γ", "least_direct_gap_eV": 5.36, "least_direct_gap_at": "Γ", "band_gap_with_spin_orbit_eV": 5.19}, "structure": {"cell": {"a": 5.195, "b": 9.31, "c": 9.935, "beta": 100.26}, "sites": [["C", "2a", 0.0198, 0.0066, 0.0431], ["C", "2a", 0.0526, 0.0569, 0.1764], ["C", "2a", 0.1205, 0.6591, 0.7893], ["C", "2a", 0.1813, 0.5586, 0.0572], ["C", "2a", 0.2071, 0.5, 0.2], ["C", "2a", 0.3206, 0.7111, 0.8887], ["C", "2a", 0.3516, 0.6636, 0.0241], ["C", "2a", 0.4372, 0.226, 0.8683], ["C", "2a", 0.4707, 0.1849, 0.7242], ["H", "2a", 0.0952, 0.7004, 0.6857], ["H", "2a", 0.0562, 0.5465, 0.2524], ["H", "2a", 0.1508, 0.9258, 0.0149], ["H", "2a", 0.2111, 0.017, 0.2531], ["H", "2a", 0.1763, 0.3842, 0.1963], ["H", "2a", 0.1837, 0.4915, 0.516], ["H", "2a", 0.2461, 0.1899, 0.8868], ["H", "2a", 0.2933, 0.2068, 0.6506], ["H", "2a", 0.369, 0.7465, 0.3069], ["H", "2a", 0.4525, 0.7922, 0.8619], ["H", "2a", 0.4352, 0.3433, 0.8764], ["H", "2a", 0.4275, 0.6144, 0.5658], ["O", "2a", 0.1878, 0.9777, 0.523], ["O", "2a", 0.4532, 0.3022, 0.3996], ["N", "2a", 0.3798, 0.5108, 0.5379], ["N", "2a", 0.4694, 0.5303, 0.2772], ["S", "2a", 0.4592, 0.9479, 0.5742]], "relaxed_in": "r²SCAN+rVV10", "starting_structure": "a measured one from the Crystallography Open Database"}, "ground_state": {"method": "r²SCAN+rVV10", "program": "dft", "energy_above_hull_meV_per_atom": 195, "band_gap_eV": 4.38, "magnetic_order": "none"}, "notes_on_the_results": {"notes": ["Spin–orbit coupling doesn't change the gap in r²SCAN on this structure, and so is taken not to change HSE06's.", "The remaining notes are on the crystal's structure and ground state.", "Its volume ends 6% smaller than in the measured structure from which it began. The calculation leaves out thermal and zero-point expansion."]}, "run_times": {"this_property": ["HSE06 single point with band energies (52 atoms, 12 k-points, bands at 8 k-points): 52 s on 16 vCPUs (Intel Xeon).", "r²SCAN single point, 2 runs (52 atoms): 9 s (20 k-points) and 29 s (72 k-points) on 16 vCPUs (Intel Xeon).", "r²SCAN single point with band energies, 3 runs (52 atoms, 20 k-points): from 18 s (bands at 25 k-points) to 42 s (bands at 81 k-points) on 16 vCPUs (Intel Xeon), summing to 90 s.", "r²SCAN+SOC single point with band energies (52 atoms, 20 k-points, with a search for the band edges over many further k-points): 3.8 min on 16 vCPUs (Intel Xeon).", "Together these used 1.8 vCPU-hours.", "Of these, the runs added for a study of the band edges with spin–orbit coupling (methods run: r²SCAN, r²SCAN+SOC) used 94 vCPU-minutes.", "A calculation may also rest on runs that weren't added for it."]}}